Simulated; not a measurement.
{"formula": "Hf4NbZn3", "space_group": "P4/mmm", "property": "orbital make-up of the electronic states", "method": {"name": "r²SCAN, with Löwdin's projections of the states", "program": "our DFT code", "known_error": "In our tests on 61 crystals, our DFT code and VASP agreed within 0.05 eV on a centre and 1 point on a share nine times in ten, but another choice of orbitals often changes a share by 10 to 60% of itself, and typically moves a centre by 0.1 eV, or by 0.3 for an early metal's d and 0.7 for a metal's p."}, "notes": ["Our DFT code projects the states on free atoms' orbitals, made orthogonal by Löwdin's method, and our own script averages over energy, so counts and shares are approximate.", "A shell's centre is the mean energy of the middle 80% of its filled states, over all its element's atoms, and its marks are the means around their 10% and 90% points. Its count includes its share of the bonds, so a formally empty shell has one too.", "In our tests against measurement (in arXiv:1505.05245 and arXiv:2007.11150), r²SCAN put the d states of Zn and Cd 1.6 to 3.2 eV too high.", "Energies are from the Fermi level, and states are counted down to −17 eV. A shell may have gaps between its marks, so its centre is a mean and needn't be a level. Weight in a distant band can pull a mark far out, and the centre too.", "Densities of states are of both spins, and are converged to about 5%, except beside narrow peaks and in dips. Those at the Fermi level are averaged over about 0.1 eV, so beside a steep edge they take in its tail.", "The rest of the states lies in shells that aren't named, such as most elements' outer s, or in no orbital, as between the atoms. Most metals' empty p shells aren't projected on, so their neighbours' counts and shares take in part of that weight.", "These states are calculated without spin–orbit coupling, which would split Hf 5d."], "values": {"filled_shells": {"Hf 5d": {"electrons_per_atom": 3.4, "centre_eV": -1.74, "lower_mark_eV": -4.9, "upper_mark_eV": -0.3}, "Nb 4d": {"electrons_per_atom": 4.4, "centre_eV": -1.44, "lower_mark_eV": -3.1, "upper_mark_eV": -0.2}, "Zn 3d": {"electrons_per_atom": 9.9, "centre_eV": -7.27, "lower_mark_eV": -7.5, "upper_mark_eV": -7.1}}, "states_at_the_fermi_level_per_eV_per_atom": 0.81, "mean_states_per_eV_per_atom_in_ranges_from_the_fermi_level": {"−1.5 to 0 eV": 0.92, "−0.3 to 0 eV": 0.98, "0 to 0.3 eV": 0.58, "0 to 1.5 eV": 0.56}, "shares_at_the_fermi_level_percent": {"Hf 5d": 56, "Nb 4d": 26, "Zn 3d": 1, "the rest": 17}, "states_at_the_fermi_level_per_eV_per_atom_of_its_element": {"Hf 5d": 0.91, "Nb 4d": 1.68, "Zn 3d": 0.017}}, "structure": {"cell": {"a": 3.327, "c": 13.278}, "sites": [["Hf", "2g", 0, 0, 0.1299], ["Hf", "2g", 0, 0, 0.3776], ["Nb", "1c", 0.5, 0.5, 0], ["Zn", "1d", 0.5, 0.5, 0.5], ["Zn", "2h", 0.5, 0.5, 0.2554]], "relaxed_in": "r²SCAN", "starting_structure": "a calculated one from the Alexandria database"}, "ground_state": {"method": "r²SCAN", "program": "our DFT code", "energy_above_hull_meV_per_atom": 41, "magnetic_order": "none"}, "notes_on_the_results": {"notes": ["Within 1.5 eV of the Fermi level the density of states, per eV and atom and averaged over about 0.1 eV, is highest (1.26) at −0.65 eV. It stays above half of that from −1.38 to +0.08 eV. Within 1.5 eV of the Fermi level it is lowest (0.40) at +0.50 eV."]}, "run_times": {"this_property": ["Our DFT code, r²SCAN single point with density of states (8 atoms, 363 k-points, 2,000-point k-mesh for the density of states): 20 s on 16 vCPUs (AMD EPYC)."]}}